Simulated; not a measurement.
{"formula": "YMn4Ge6", "space_group": "I-42m", "property": "magnetic ground state among collinear orders", "method": {"name": "r²SCAN", "program": "dft", "known_error": "On metals of V to Ni other than oxides and halides in our tests, it told rightly whether a magnet has a net moment or is an antiferromagnet in 82 of 96, made strong magnets' net moments 14% too large on average, and gave moments to 13 of 22 that have no magnetic order. Its competing phases and elements may have used any of our builds. Put on one zero, their energies agreed within 0.13 meV per atom in nine of ten, but about one magnetic run in fifty ended in another state."}, "notes": ["The moments are spins alone, and a site's is that within a sphere whose radius is about 0.4 of its atom's shortest bond.", "A label such as Ge2 counts that element's sites, in the structure's order.", "Plain r²SCAN's moments in the antiferromagnetic metals that we tested were about right where the measured ones are large, but 1 to 2 μB too high where those are about 2 μB or less. Plain r²SCAN also gives moments, small or large, to many metals that have no magnetic order."], "caution": "Some of these results are doubtful; see the notes after them.", "values": {"magnetic_order": "antiferromagnetic", "kind_of_order_is_decided_in_this_method": true, "net_moment_μB_per_formula_unit": 0.0, "site_moments_μB": {"Y": [0.04, -0.04], "Mn": [2.49, -2.49, 2.43, -2.43], "Ge2": [0.1, -0.1, 0.03, -0.03]}, "list_of_orders": [{"order": "the ground state's order (spins opposed in none of the Mn–Mn pairs at 2.51 Å, half at 4.53 Å and half at 4.72 Å)", "energy_meV_per_magnetic_atom": -134}, {"order": "spins opposed in half of the Mn–Mn pairs at 2.51 Å, half at 4.53 Å and none at 4.72 Å", "energy_meV_per_magnetic_atom": -66}, {"order": "spins opposed in half of the Mn–Mn pairs at 2.51 Å, half at 4.53 Å and all at 4.72 Å", "energy_meV_per_magnetic_atom": -51}, {"order": "spins opposed in all of the Mn–Mn pairs at 2.51 Å, all at 4.53 Å and none at 4.72 Å", "energy_meV_per_magnetic_atom": -30}, {"order": "parallel spins", "energy_meV_per_magnetic_atom": 0}]}, "structure": {"cell": {"a": 6.449, "c": 8.828}, "sites": [["Y", "2a", 0, 0, 0], ["Mn", "8i", 0.1586, 0.1586, 0.4172], ["Ge", "4c", 0, 0.5, 0], ["Ge", "8i", 0.1955, 0.1955, 0.6986]], "relaxed_in": "r²SCAN", "starting_structure": "a calculated one from the Open Quantum Materials Database"}, "ground_state": {"method": "r²SCAN", "program": "dft", "energy_above_hull_meV_per_atom": 189}, "notes_on_the_results": {"notes": ["By their coarse meshes of k-points, the list's energies can be several meV off.", "Spins are parallel out to 2.89 Å, and opposed in half of the Mn–Mn pairs at 4.53 Å and in all at 4.64 Å. The spins form (110) layers 1.4 to 1.7 Å apart, three up and three down.", "This is the lowest state found from 24 collinear starts. The list's distances and energies, per Mn, are from rougher runs with fewer k-points, on one structure close to the final one. With the two compared states relaxed and with the full k-points, this state lies 104 meV per Mn below parallel spins. The list leaves out further states, from −23 up.", "In its magnetic order, a distortion shifts atoms by up to 0.04 Å, which is averaged out in the structure that is given."]}}